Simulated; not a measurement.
{"formula": "AgCuNiF6", "space_group": "P-1", "property": "orbital make-up of the electronic states", "method": {"name": "r²SCAN+U (U = 3 eV on Cu and 2.4 eV on Ni), with Löwdin's projections of the states", "program": "our DFT code", "known_error": "In our tests on eleven compounds of Cr to Ni, VASP's U, which acts on other orbitals than our DFT code's, gave the d states 1 to 9 points more of the valence edge, in one made the lowest empty state another band's, and moved the d states' centre up by up to 0.4 eV and the anion's p down by up to 0.6 in the five where those were compared, while another choice of orbitals often changes a share by 10 to 60% of itself."}, "notes": ["Our DFT code projects the states on free atoms' orbitals, made orthogonal by Löwdin's method, and our own script averages over energy, so counts and shares are approximate.", "A shell's centre is the mean energy of the middle 80% of its filled states, over all its element's atoms, and its marks are the means around their 10% and 90% points. Its count includes its share of the bonds, so a formally empty shell has one too.", "What a shell has below the lowest energy that is counted, as in the 2s bands of N, O and F, is left out, so its count can be short.", "Energies are from the valence-band top, and states are counted down to −12 eV. A shell may have gaps between its marks, so its centre is a mean and needn't be a level. Weight in a distant band can pull a mark far out, and the centre too.", "The U lowers the filled states of the shell that it acts on and raises the empty ones, so these figures depend on its size.", "The shares of the highest filled and the lowest empty state are means over any states that are degenerate with them. Those within 0.3 eV can differ, since a flatter band nearby can outweigh that state.", "The rest of the states lies in shells that aren't named, such as most elements' outer s, or in no orbital, as between the atoms. Most metals' empty p shells aren't projected on, so their neighbours' counts and shares take in part of that weight.", "The remaining notes are on the crystal's structure and ground state.", "r²SCAN+U can choose the wrong magnetic order, or give one to a crystal that really has none.", "Where Cu is beyond divalent, the gap and the moments can be false: r²SCAN with a U gave both to LaCuO₃, whose films are paramagnetic metals (Wang et al., arXiv:2504.07369, 2025).", "With a U, an order of the d orbitals can distort a crystal far more than it really does."], "caution": "The crystal's structure or ground state is in some doubt; see the notes after the results.", "values": {"filled_shells": {"Ag 4d": {"electrons_per_atom": 9.3, "centre_eV": -2.42, "lower_mark_eV": -5.1, "upper_mark_eV": -0.9}, "Cu 3d": {"electrons_per_atom": 9.1, "centre_eV": -3.35, "lower_mark_eV": -5.8, "upper_mark_eV": -1.3}, "Ni 3d": {"electrons_per_atom": 8.1, "centre_eV": -2.26, "lower_mark_eV": -5.4, "upper_mark_eV": -0.9}, "F 2p": {"electrons_per_atom": 5.7, "centre_eV": -3.66, "lower_mark_eV": -5.7, "upper_mark_eV": -1.4}}, "shares_within_0.3_eV_of_the_valence_band_top_percent": {"F 2p": 44, "Cu 3d": 24, "Ag 4d": 24, "Ni 3d": 7, "the rest": 1}, "shares_within_0.3_eV_of_the_conduction_band_bottom_percent": {"Ag 4d": 58, "F 2p": 35, "Ni 3d": 3, "Cu 3d": 1, "the rest": 3}, "shares_of_the_highest_filled_state_percent": {"F 2p": 46, "Ag 4d": 24, "Cu 3d": 22, "Ni 3d": 7, "the rest": 1}, "shares_of_the_lowest_empty_state_percent": {"Ag 4d": 63, "F 2p": 31, "Ni 3d": 1, "Cu 3d": 1, "the rest": 4}, "other_spins_edge_below_the_valence_band_top_eV": 0.32, "other_spins_edge_above_the_conduction_band_bottom_eV": 1.76, "top_and_bottom_have_opposite_spins": true}, "structure": {"cell": {"a": 5.09, "b": 5.278, "c": 9.572, "alpha": 88.94, "beta": 88.37, "gamma": 61.63}, "sites": [["Ag", "1a", 0, 0, 0], ["Ag", "1b", 0, 0, 0.5], ["Cu", "2i", 0.3126, 0.3724, 0.2503], ["Ni", "2i", 0.3526, 0.2948, 0.7498], ["F", "2i", 0.005, 0.6002, 0.8539], ["F", "2i", 0.0366, 0.3033, 0.6282], ["F", "2i", 0.3259, 0.0236, 0.3611], ["F", "2i", 0.3386, 0.6921, 0.1301], ["F", "2i", 0.3464, 0.9787, 0.8637], ["F", "2i", 0.3972, 0.6016, 0.6446]], "relaxed_in": "r²SCAN+U (U = 3 eV on Cu and 2.4 eV on Ni)", "starting_structure": "a calculated one from the Alexandria database"}, "ground_state": {"method": "r²SCAN+U", "program": "our DFT code", "energy_above_hull_meV_per_atom": 25, "magnetic_order": "ferrimagnetic", "kind_of_order_is_decided_in_this_method": false}, "notes_on_the_results": {"notes": ["The remaining notes are on the crystal's structure and ground state.", "The crystal's structure is within 0.1 Å of space group C2/c.", "The crystal's relaxation began in space group P-31c with 18 atoms in the primitive cell, and didn't keep that symmetry.", "The magnetic order is undecided, since the lowest states are too close to rank with confidence.", "The gap depends on the order: in r²SCAN+U and on the same k-points, another state, with opposed spins and no net moment, has a gap that is 0.23 eV wider.", "The electrons with a U may settle in several states, and this is the lowest that a search found in this cell.", "The crystal has moments on Ag, which has no U, and in our tests on such compounds the gap in r²SCAN+U was typically a third of HSE06's."]}, "run_times": {"this_property": ["Our DFT code, r²SCAN+U single point with density of states (18 atoms, 147 k-points, 936-point k-mesh for the density of states, spin-polarised): 2.6 min on 16 vCPUs (AMD EPYC)."]}}